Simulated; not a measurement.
{"formula": "YAlB4", "space_group": "Pbam", "property": "Bader charges", "method": {"name": "r²SCAN, with Bader's analysis of the density", "program": "our DFT code", "known_error": "In our tests on over 100 crystals, our DFT code's and VASP's mean charges of an element differed by 0.01 e in the median, and by about 0.3 e at most, in perchlorates, where our DFT code's match a calculation with all the electrons."}, "notes": ["Sites are numbered by element in the order of the structure's list, and are given only where an element's atoms differ by 0.05 e or more.", "A Bader charge is not an oxidation state: in a salt it's usually smaller, and in an alloy it also counts how the atoms share the space.", "Our own script averages the atoms' charges, and gives any maximum of the density on a bond between two like atoms of a non-metal or metalloid to those atoms.", "Electrons between the atoms, as in an electride, count as an atom's unless the density has a maximum there."], "values": {"mean_charges_e": {"Y": 1.71, "Al": 2.16, "B": -0.97}, "charges_of_unlike_sites_e": {"B1": -0.88, "B2": -1.11, "B3": -0.86, "B4": -1.02}, "mean_basin_volumes_Å3": {"Y": 12.9, "Al": 4.9, "B": 10.9}}, "structure": {"cell": {"a": 5.952, "b": 11.533, "c": 3.565}, "sites": [["Y", "4g", 0.1285, 0.1502, 0], ["Al", "4g", 0.1372, 0.4103, 0], ["B", "4h", 0.0266, 0.6922, 0.5], ["B", "4h", 0.1131, 0.5467, 0.5], ["B", "4h", 0.134, 0.9692, 0.5], ["B", "4h", 0.211, 0.8129, 0.5]], "relaxed_in": "r²SCAN", "starting_structure": "a calculated one from the Alexandria database"}, "ground_state": {"method": "r²SCAN", "program": "our DFT code", "energy_above_hull_meV_per_atom": 13, "magnetic_order": "none"}, "run_times": {"this_property": ["Our DFT code, r²SCAN single point with Bader charges (24 atoms, 360 k-points): 26 s on 16 vCPUs (Intel Xeon)."]}}